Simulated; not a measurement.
{"material": "amorphous Ge₂₃Sb₁₁Se₅₃S₁₃", "family": "infrared chalcogenide glasses", "design": {"base": "Se", "second": "Sb", "second_percent": 11, "third": "Ge", "third_percent": 23, "fourth": "S", "fourth_percent": 13}, "nominal_atomic_percent": {"Ge": 23.0, "S": 13.0, "Sb": 11.0, "Se": 53.0}, "method": "One cell of this glass, which learned potentials quenched from the melt and DFT then relaxed. One cell's values scatter about the glass's. The melts were cooled under a load, which was chosen to bring six trial glasses near their measured densities. So fast a quench leaves more disorder than a real glass has, and the composition may really crystallise or unmix. VASP then calculated the cells in r²SCAN+rVV10 at one k-point, without spin. A cell counts as relaxed if no force is over 0.15 eV/Å. A learned potential proposes how the ions follow a strain or a field, and directions in which it slides are pinned. That can leave one cell's modulus a fifth too high. The moduli are Voigt's averages, an upper bound. Neighbours are counted within 0.4 Å of the sum of their covalent radii but not across four-membered rings, and their means are over the atoms. The mean bond length averages each kind of bond's median. The formation energy is from the elements' crystals and molecules, whose runs had their own cutoff and k-meshes, with no correction. The electrons' responses are plain r²SCAN's. The spectrum is of independent electrons on a finer mesh, with the empty bands raised by HSE06's shift. Tauc's line is fitted where α is 100,000 to 400,000 per cm. The index is at 1550 nm, from that spectrum alone. The index leaves out the defects' absorption, below the Tauc gap or under 0.25 eV in r²SCAN. A nearly gapless cell's index can be a fifth from the others'.", "check_against_measurements": {"summary": "Against measurements on chalcogenide films and glasses, this method's mean error, and its root-mean-square error in a change, were: density 3% low and 4% (32 cases, and 1 with no value); Young's modulus 14% low and 20% (32 cases); index 7% high and 11% (18 cases); dielectric constant κ 4% high and 24% (8 cases, and 2 with no value); Tauc gap 22% low and 29% (27 cases). Over amorphous materials of all sorts, they were 1% high and 2% for 50 bond lengths, and 1% high and 13% for 53 coordination numbers. Between like materials the Tauc gap did no better than predicting no change. There were too few cases to judge dielectric constant κ. No formation energy or thermal conductivity was compared.", "properties": {"density": {"bar": "met", "least_change_taken_as_resolved": "10%"}, "Young's modulus": {"bar": "missed, with an error in a change of 20%, against a bar of 13% and 44% for predicting no change", "least_change_taken_as_resolved": "22%"}, "refractive index": {"bar": "missed, with an error in a change of 11%, against a bar of 3.5% and 22% for predicting no change", "least_change_taken_as_resolved": "13%"}, "mean bond length": {"bar": "missed, with an error in a change of 2.7% among films, against a bar of 2% and 22% for predicting no change", "least_change_taken_as_resolved": "4%"}, "mean coordination number": {"bar": "missed, with an error in a change of 13% (15% among films), against a bar of 10% and 69% for predicting no change", "least_change_taken_as_resolved": "17%"}}, "failed": {"Tauc gap, between like materials": "an error in a change of 29%, against a bar of 9% and 24% for predicting no change"}}, "atoms_in_the_cell": {"Ge": 23, "S": 13, "Sb": 10, "Se": 52}, "density_g_per_cm3": 4.155, "youngs_modulus_gpa": 15.921, "mean_coordination": 2.571, "mean_bond_length_angstrom": 2.405, "formation_energy_ev_per_atom": -0.223, "static_dielectric_constant": 8.264, "refractive_index": 2.457, "tauc_gap_ev": 1.977, "bulk_modulus_gpa": 13.055, "shear_modulus_gpa": 6.139, "electronic_dielectric_constant": 5.955, "hse06_gap_between_levels_at_gamma_ev": 2.132, "failures": [], "structure_from_the_learned_potential": {"cubic_cell_side_angstrom": 14.262, "positions_angstrom": {"Ge": [[6.141, 2.769, 7.334], [1.489, 0.094, 9.646], [3.204, 3.181, 0.253], [8.369, 7.984, 14.147], [13.226, 1.282, 7.65], [14.222, 9.403, 2.997], [7.994, 3.811, 9.59], [6.754, 13.207, 6.938], [3.75, 0.459, 12.242], [11.655, 8.774, 7.67], [3.416, 8.934, 9.608], [0.938, 8.186, 8.16], [2.416, 11.92, 2.91], [6.03, 13.4, 13.51], [1.3, 6.105, 13.657], [6.241, 5.115, 0.378], [2.287, 8.929, 1.195], [7.604, 6.958, 3.144], [9.811, 11.631, 5.303], [13.238, 5.033, 12.083], [10.879, 1.888, 1.371], [5.985, 10.813, 8.618], [8.828, 3.784, 2.487]], "S": [[7.065, 3.237, 1.218], [4.296, 10.918, 10.043], [13.728, 9.402, 6.99], [3.636, 0.418, 10.007], [5.074, 4.109, 5.911], [3.962, 12.669, 13.096], [12.431, 4.988, 3.617], [1.274, 8.951, 10.241], [5.789, 1.203, 12.699], [4.596, 4.426, 13.28], [9.324, 7.234, 1.763], [12.633, 3.056, 12.946], [7.291, 9.026, 8.58]], "Sb": [[8.452, 11.573, 0.51], [9.788, 9.957, 10.938], [6.104, 6.843, 8.529], [2.851, 3.268, 6.7], [13.631, 3.106, 4.555], [12.926, 12.055, 9.557], [12.533, 13.39, 0.377], [11.419, 2.604, 10.842], [13.198, 6.803, 5.096], [2.116, 0.95, 2.945]], "Se": [[12.109, 8.629, 3.593], [0.841, 11.065, 4.433], [3.611, 13.484, 4.201], [7.836, 12.4, 12.364], [8.866, 10.249, 3.568], [4.691, 7.258, 10.678], [12.2, 3.182, 6.758], [11.168, 12.084, 11.5], [13.084, 1.162, 1.857], [11.679, 11.672, 2.238], [10.239, 10.693, 7.476], [7.343, 12.671, 9.165], [1.304, 5.047, 11.562], [1.634, 4.437, 4.769], [3.069, 8.677, 7.249], [5.194, 0.698, 6.691], [5.491, 6.563, 2.105], [0.325, 13.136, 11.291], [10.542, 4.168, 0.876], [5.629, 3.463, 9.573], [11.033, 6.785, 6.602], [8.853, 2.715, 11.481], [1.452, 13.318, 1.259], [4.273, 1.949, 1.946], [1.601, 4.608, 1.235], [8.417, 6.151, 9.54], [1.33, 13.008, 7.644], [1.535, 7.594, 3.018], [8.384, 5.115, 4.392], [7.255, 8.847, 4.578], [10.358, 8.963, 13.291], [9.562, 1.718, 3.335], [8.629, 13.667, 5.607], [11.745, 5.138, 10.26], [11.785, 12.62, 4.393], [0.426, 2.174, 9.287], [7.578, 6.116, 12.944], [10.286, 0.334, 13.947], [0.228, 10.03, 0.726], [6.738, 9.581, 0.379], [0.445, 0.252, 6.066], [0.411, 5.861, 8.142], [3.029, 7.743, 13.589], [8.49, 2.829, 7.444], [11.612, 14.053, 8.426], [2.639, 5.174, 8.48], [5.408, 11.348, 6.365], [6.666, 13.205, 1.495], [1.96, 1.746, 13.067], [3.965, 10.398, 1.96], [13.281, 6.796, 13.686], [11.812, 8.536, 10.016]]}}, "structure_relaxed_by_dft": {"cubic_cell_side_angstrom": 14.361, "positions_angstrom": {"Ge": [[6.202, 2.759, 7.397], [1.518, 0.06, 9.724], [3.274, 3.199, 0.213], [8.406, 8.073, 14.218], [13.35, 1.268, 7.739], [14.29, 9.481, 3.008], [8.046, 3.839, 9.68], [6.812, 13.287, 6.994], [3.8, 0.465, 12.294], [11.765, 8.85, 7.699], [3.429, 8.963, 9.684], [0.939, 8.252, 8.188], [2.369, 12.015, 2.892], [6.091, 13.498, 13.559], [1.309, 6.12, 13.819], [6.299, 5.179, 0.353], [2.277, 8.979, 1.214], [7.666, 7.039, 3.117], [9.882, 11.653, 5.284], [13.325, 5.034, 12.256], [10.919, 1.895, 1.412], [5.995, 10.884, 8.692], [8.873, 3.844, 2.482]], "S": [[7.122, 3.293, 1.184], [4.276, 10.977, 10.095], [13.832, 9.52, 7.033], [3.679, 0.392, 10.054], [5.121, 4.15, 6.012], [4.011, 12.772, 13.15], [12.564, 4.983, 3.695], [1.273, 8.983, 10.292], [5.847, 1.209, 12.743], [4.652, 4.48, 13.35], [9.384, 7.305, 1.733], [12.725, 3.0, 13.021], [7.318, 9.105, 8.711]], "Sb": [[8.515, 11.646, 0.464], [9.879, 10.072, 11.002], [6.13, 6.914, 8.615], [2.898, 3.323, 6.81], [13.747, 3.121, 4.689], [13.057, 12.131, 9.642], [12.64, 13.527, 0.4], [11.47, 2.642, 10.931], [13.329, 6.869, 5.101], [2.142, 0.976, 2.881]], "Se": [[12.181, 8.687, 3.616], [0.786, 11.178, 4.424], [3.541, 13.584, 4.212], [7.921, 12.522, 12.422], [8.83, 10.375, 3.53], [4.72, 7.309, 10.778], [12.355, 3.22, 6.898], [11.336, 12.123, 11.634], [13.101, 1.138, 1.994], [11.799, 11.726, 2.201], [10.287, 10.723, 7.459], [7.34, 12.76, 9.248], [1.283, 5.088, 11.711], [1.624, 4.479, 4.907], [3.105, 8.693, 7.31], [5.272, 0.706, 6.688], [5.557, 6.658, 2.062], [0.368, 13.196, 11.374], [10.627, 4.19, 0.901], [5.69, 3.456, 9.65], [11.222, 6.811, 6.678], [8.915, 2.808, 11.603], [1.436, 13.424, 1.227], [4.33, 1.877, 1.851], [1.665, 4.582, 1.259], [8.434, 6.186, 9.609], [1.275, 13.075, 7.728], [1.514, 7.662, 3.054], [8.439, 5.189, 4.377], [7.27, 8.937, 4.55], [10.405, 9.03, 13.346], [9.544, 1.752, 3.342], [8.719, 13.691, 5.674], [11.865, 5.184, 10.409], [11.804, 12.729, 4.333], [0.445, 2.142, 9.405], [7.628, 6.192, 13.018], [10.377, 0.367, 14.053], [0.222, 10.094, 0.727], [6.777, 9.679, 0.319], [0.485, 0.275, 6.147], [0.402, 5.922, 8.209], [3.037, 7.774, 13.725], [8.557, 2.85, 7.526], [11.735, 14.118, 8.486], [2.617, 5.228, 8.594], [5.457, 11.424, 6.421], [6.725, 13.278, 1.448], [2.016, 1.786, 13.105], [3.934, 10.495, 1.961], [13.379, 6.777, 13.899], [11.875, 8.63, 10.053]]}}, "run_times": ["melt and quench on a learned NEP in LAMMPS, and an anneal on PET-MAD-S 1.6, 6 runs (98 to 102 atoms): 1,105 to 1,168 s each on 4 vCPUs (AMD EPYC).", "r²SCAN+rVV10 relaxation in VASP, 6 runs (98 to 102 atoms): 427 to 1,796 s each on 16 vCPUs (AMD EPYC, Intel Xeon).", "r²SCAN response to a field in VASP, 4 runs (98 to 102 atoms): 1,009 to 3,804 s each on 16 vCPUs (AMD EPYC, Intel Xeon).", "r²SCAN+rVV10 force constants in VASP, 4 runs (98 to 102 atoms): 586 to 1,095 s each on 16 vCPUs (AMD EPYC).", "r²SCAN+rVV10 elastic constants in VASP, 6 runs (98 to 102 atoms): 1,017 to 1,761 s each on 16 vCPUs (AMD EPYC, Intel Xeon).", "HSE06 levels in VASP, 4 runs (98 to 102 atoms): 176 to 286 s each on 16 vCPUs (AMD EPYC, Intel Xeon).", "r²SCAN optical spectrum in VASP, 4 runs (98 to 102 atoms): 493 to 1,048 s each on 16 vCPUs (AMD EPYC, Intel Xeon)."]}